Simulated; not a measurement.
{"formula": "GeSi2P4", "space_group": "P-42m", "property": "dielectric response", "method": {"name": "r²SCAN perturbation theory, at 0 K", "program": "dft", "known_error": "In our tests against measurements, in r²SCAN, electronic permittivities were typically 5% off (81 crystals)."}, "notes": ["HSE06, or a U, can also open a gap in a crystal that is really a metal, and an insulator's response then doesn't apply to it."], "caution": "Some of these results are doubtful; see the notes after them.", "values": {"static_permittivity": null, "electronic_permittivity": null, "ionic_permittivity": null, "refractive_index": null, "principal_refractive_indices": null, "birefringence": null, "reflectance_below_the_gap": null, "electronic_polarisability_Å3_per_formula_unit": null, "static_permittivity_tensor": null, "electronic_permittivity_tensor": null, "born_charges_e": null, "infrared_active_frequencies_cm-1": null, "permittivity_that_each_adds": null, "other_optical_frequencies_cm-1": null, "highest_polar_longitudinal_frequency_cm-1": null}, "structure": {"cell": {"a": 5.097, "c": 5.192}, "sites": [["Ge", "1a", 0, 0, 0], ["Si", "2f", 0.5, 0, 0.5], ["P", "4n", 0.2785, 0.2785, 0.2343]], "relaxed_in": "r²SCAN", "starting_structure": "a calculated one from the Alexandria database"}, "ground_state": {"method": "r²SCAN", "program": "dft", "energy_above_hull_meV_per_atom": 51, "magnetic_order": "none"}, "notes_on_the_results": {"notes": ["No permittivity is given. In r²SCAN the crystal has no gap, so it screens a steady field completely.", "The crystal has no gap in r²SCAN, and a separate run found one of 0.40 eV in HSE06.", "The remaining notes are on the crystal's structure and ground state.", "The ground state's bands, in r²SCAN, touch or overlap only slightly, and that functional can close a real gap."]}}